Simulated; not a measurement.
{"formula": "Sr8P5F", "space_group": "I-4", "property": "refractive index and optical absorption", "method": {"name": "r²SCAN+rVV10 by independent particles, moved to HSE06's gap, without excitons, local fields, phonons or spin–orbit coupling", "program": "dft", "known_error": "In our tests on 54 crystals with direct gaps over 1.2 eV, it missed the refractive index measured below the gap by 3% on average, while Abbe numbers were about a quarter too high, and absorption near the edge was often only half the measured."}, "notes": ["The onsets share the error of HSE06's gap. In our tests on 150 semiconductors to which it gave 1 to 4 eV, HSE06 missed the measured gap by 0.3 eV on average, and was up to about 1 eV too narrow in ionic ones.", "The remaining notes are on the crystal's structure and ground state.", "The gap in r²SCAN+rVV10 is typically 20 to 30% too narrow, by our tests."], "caution": "Some of these results are doubtful; see the notes after them.", "structure": {"cell": {"a": 9.104, "c": 9.268}, "sites": [["Sr", "8g", 0.0632, 0.1873, 0.3035], ["Sr", "8g", 0.0734, 0.311, 0.9264], ["P", "2a", 0, 0, 0], ["P", "8g", 0.1309, 0.2501, 0.6169], ["F", "2c", 0, 0.5, 0.25]], "relaxed_in": "r²SCAN+rVV10", "starting_structure": "a calculated one from the Alexandria database"}, "values": {"refractive_index_at_long_wavelengths": 2.62, "electronic_permittivity": 6.85, "refractive_index_at_589_nm": 3.09, "refractive_index_at_589_nm_by_polarisation": {"across c": 2.98, "along c": 3.29}, "birefringence_at_long_wavelengths": 0.086, "birefringence_at_589_nm": 0.309, "abbe_number": null, "onset_of_direct_absorption_at_1_per_μm_eV": 1.98, "onset_above_band_gap_eV": 0.28, "onset_of_direct_absorption_at_10_per_μm_eV": 2.64, "direct_absorption_at_589_nm_per_μm": 2.4, "efficiency_of_an_ideal_solar_cell_0.5_μm_thick_by_direct_absorption_percent": 22.2}, "ground_state": {"method": "r²SCAN+rVV10", "program": "dft", "energy_above_hull_meV_per_atom": 49, "magnetic_order": "none"}, "notes_on_the_results": {"notes": ["Every transition is moved up by 0.36 eV, which makes the least direct gap 1.70 eV, as in HSE06. That is also its band gap.", "The transition across r²SCAN+rVV10's least direct gap, at Γ, is weak: its Kane energy 2|p|²/m is 0.62 eV, as a mean over polarisations (0.93 across c and 0.00 along c). That is summed over the 2 transitions within about 0.03 eV of the lowest. The first transition at that point whose mean Kane energy is 1 eV or more lies 0.29 eV higher.", "Some polarisation reaches 1 per μm at 1.96 eV, and at 2.39 eV all of them do, a spread of 0.43 eV. By axis, it is first reached at 2.39 eV across c and 1.96 eV along c.", "Up to 9 eV, the mean ε₂, smoothed, has peaks of 9.7 at 3.4 eV and 7.6 at 5.4 eV.", "Light of 589 nm lies above the direct gap, so the index there is the real part of a complex one, which we haven't tested and which can change fast with the wavelength. The mean index rises by 0.4350 from 656 to 486 nm, for an Abbe number of 4.8, which doesn't count, since the crystal absorbs at or near those wavelengths.", "Sunlight (AM1.5G) offers 22.6 mA/cm² above the band gap of 1.70 eV, of which a film 500 nm thick on a mirror, with no reflection at its front, absorbs 17.3. With only the radiative loss of a perfect absorber with that gap, a film's efficiency would be 22.2%."]}, "run_times": {"this_property": ["HSE06 single point with band energies (14 atoms, 45 k-points, bands at 4 k-points): 67 s on 16 vCPUs (Intel Xeon Platinum 8488C).", "r²SCAN+rVV10 single point with independent-particle optics, 2 runs (14 atoms, 45 k-points): 29 s (1 k-point for the optics, 62 empty bands) and 4.5 min (109 empty bands) on 4 vCPUs (AMD EPYC).", "Together these used 38 vCPU-minutes."]}}